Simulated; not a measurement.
{"formula": "Hf6Ru7Ga16", "space_group": "Fm-3m", "property": "Mössbauer parameters", "of": {"nucleus": "99Ru"}, "method": {"name": "r²SCAN", "program": "dft", "known_error": "In our tests its isomer shifts missed 11 measured ones by 0.06 mm/s on average, of a range of 1.9."}, "notes": ["The parameters are for atoms at rest. Velocities are for the γ ray of 89.4 keV. The coupling is eQVzz, for the excited level's tabulated quadrupole moment Q of +231 mb (Stone, IAEA, INDC(NDS)-0833, 2021). A site's number counts its element's sites in the structure's order.", "The isomer shift is against Ru metal, from the density at the nucleus by a straight line that is fitted to the measured shifts of 11 sites. Four of those are complex ions, which we calculated in salts of our own choice. We haven't compared this nucleus's calculated couplings with measured ones.", "Spin–orbit coupling is left out, which can move the gradients at and beside Hf. In our tests it moved some heavy elements' by next to nothing, and Bi's in Bi₂Se₃ by over half."], "structure": {"cell": {"a": 12.26}, "sites": [["Hf", "24e", 0.2852, 0, 0], ["Ru", "4a", 0, 0, 0], ["Ru", "24d", 0, 0.25, 0.25], ["Ga", "32f", 0.1235, 0.1235, 0.1235], ["Ga", "32f", 0.345, 0.345, 0.345]], "relaxed_in": "r²SCAN", "starting_structure": "a calculated one from the Open Quantum Materials Database"}, "values": {"sites": {"Ru1": {"isomer_shift_mm_per_s": -0.5, "quadrupole_coupling_mm_per_s": 0}, "Ru2": {"isomer_shift_mm_per_s": -0.35, "quadrupole_coupling_mm_per_s": -0.24, "Vzz_1e21_V_per_m2": -3.08, "asymmetry": 0.37, "Vzz_axis": "along ⟨110⟩"}}, "mean_isomer_shift_mm_per_s": -0.37}, "ground_state": {"method": "r²SCAN", "program": "dft", "energy_above_hull_meV_per_atom": 94, "magnetic_order": "none"}, "notes_on_the_results": {"notes": ["By Löwdin's projections, Ru1's d orbitals hold 7.62 electrons; Ru2's d orbitals hold 7.50 electrons, and dxy + dx²−y² − (dxz + dyz)/2 − dz² is 0.00, with z along the axis of Vzz. These counts move charge from anions to cations, so they compare only between sites with like neighbours, and to about 0.03 electron. A positive imbalance makes Vzz more positive, but uneven p orbitals, which aren't counted, often outweigh it."]}, "run_times": {"this_property": ["r²SCAN single point with electric field gradients (29 atoms, 6×6×6 k-mesh): 18 s on 16 vCPUs (AMD EPYC).", "r²SCAN single point with electric field gradients (29 atoms, 5×5×5 k-mesh): 38 s on 4 vCPUs (AMD EPYC).", "r²SCAN single point (29 atoms, 6×6×6 k-mesh): 24 s on 16 vCPUs (AMD EPYC).", "Together these used 14 vCPU-minutes."]}}